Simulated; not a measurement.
{"material": "Ti₃Pt₅ on CdTe(001)", "family": "metallic compounds on III–V and II–VI semiconductors", "design": {"semiconductor": "CdTe", "face": "(001)", "contact": "Ti3Pt5"}, "name": "Ti₃Pt₅ on CdTe(001)", "semiconductor": "CdTe", "semiconductor_face": "(001)", "contact": "Ti3Pt5", "contact_structure": "relaxed from COD 1522192", "contact_space_group": "Ibam", "spin": "none, so any magnetic order is left out", "terminating_element": null, "segregated_element": null, "method": "Periodic cells of alternating semiconductor and contact, each with two interfaces and its own orientation of the contact, which takes the strain. The learned potential PET-MAD chose each cell's endings and arrangement. Our DFT code then relaxed all but the semiconductor's middle in r²SCAN (PAW, 480 eV). A barrier joins r²SCAN's Fermi level to the bulk's HSE06 band edges through the electrostatic potential in that middle, with spin–orbit coupling in the valence edge. It and the interface energy are means of the cell's two interfaces. The interface energy is against the bulk semiconductor and the strained contact, whose strain energy is the learned potential's, at the chemical potentials given, and against the pure element for any added atoms. A relaxation has settled once its forces are under 0.12 eV/Å and the next step promises under 0.03 eV, or once they are under 0.35 eV/Å and two steps have gained under 0.03 eV.", "check_against_measurements": {"summary": "This method failed its comparison with measurements on such contacts. Against 47 published barriers of cleanly laid contacts on III–V crystals, nearly all pure metals and two on an antimony-covered face, it was 0.30 eV off (root mean square), and 0.19 eV too low on average. The difference between two contacts on one crystal was 0.22 eV off, which is worse than the 0.17 eV of predicting none, though the difference between two semiconductors under one metal did beat that. These compounds, the ordered alloys and interface energies are unchecked. So these values are this method's, and aren't known to be a real contact's.", "properties": {}}, "notes": ["every interface is clean and at 0 K; the search lets the outer 3 to 4 Å of each crystal mix, which for a reactive metal can take up most or all of the contact, as that may be only 11 Å thick", "the search is short and can miss the lowest arrangement, and the barriers have no image lowering or band bending", "the k-mesh is shifted to leave out the zone's centre, so states at a band's very edge aren't sampled; a negative barrier means that the Fermi level lies in the band, and its size is rough", "VASP supplied the band edges' small steps from the k-mesh to the true extrema, and the spin–orbit shift", "the comparison with measurements above has no II–VI crystal; in a separate one, electron barriers on ZnS, ZnTe and CdTe were nearly 0.4 eV too low"], "caution": "Some of these results are doubtful; see the notes after them.", "electron_barrier_eV": 0.65, "hole_barrier_eV": 0.6, "hse06_band_gap_eV": 1.24, "interface_energy_J_per_m2": 1.02, "values_are": "means over the cells", "cells_without_a_result": 0, "barrier_standard_error_eV": 0.1, "barrier_standard_error_is": "from the 0.14 eV by which such a contact's cells usually scatter", "chemical_potentials_against_the_elements_eV": {"Cd": -0.57, "Te": -0.57, "Ti": -1.37, "Pt": -0.82}, "cells": [{"contact_face": "(101)", "contact_strains_percent": [5.2, -5.6], "area_angstrom2": 107.6, "formula": "Cd35Pt60Te41Ti36", "electron_barrier_eV": 0.63, "hole_barrier_eV": 0.61, "interface_energy_J_per_m2": 1.05, "rough_electron_barriers_at_the_semiconductors_upper_and_lower_faces_from_the_field_in_its_middle_eV": [0.57, 0.69], "depth_of_the_deepest_atom_whose_bonding_differs_from_the_bulks_angstrom": 3.5, "k_mesh": [4, 4, 1], "largest_force_eV_per_angstrom": 0.114, "relaxation_settled": true, "thickest_mixed_layer_angstrom": 0.0, "contact_atoms": 96, "contact_atoms_over_3.6_angstrom_from_the_semiconductors": 64, "structure_from_the_learned_potential": {"lattice_angstrom": [[4.639, 9.278, 0.0], [-9.278, 4.639, 0.0], [1.229, 1.545, 38.119]], "species": ["Ti", "Ti", "Pt", "Pt", "Pt", "Ti", "Ti", "Pt", "Pt", "Pt", "Pt", "Pt", "Ti", "Ti", "Pt", "Pt", "Pt", "Ti", "Ti", "Pt", "Pt", "Pt", "Pt", "Pt", "Pt", "Pt", "Pt", "Pt", "Ti", "Ti", "Ti", "Ti", "Te", "Te", "Te", "Cd", "Te", "Te", "Cd", "Te", "Cd", "Cd", "Cd", "Te", "Te", "Te", "Te", "Te", "Cd", "Cd", "Cd", "Cd", "Cd", "Te", "Te", "Te", "Te", "Te", "Cd", "Cd", "Cd", "Cd", "Cd", "Te", "Te", "Te", "Te", "Te", "Cd", "Cd", "Cd", "Cd", "Cd", "Te", "Te", "Te", "Te", "Te", "Cd", "Cd", "Cd", "Cd", "Cd", "Te", "Te", "Te", "Te", "Te", "Cd", "Cd", "Cd", "Cd", "Cd", "Te", "Te", "Te", "Te", "Te", "Cd", "Cd", "Cd", "Te", "Cd", "Cd", "Te", "Te", "Te", "Te", "Pt", "Pt", "Ti", "Ti", "Ti", "Ti", "Pt", "Pt", "Pt", "Pt", "Ti", "Ti", "Pt", "Pt", "Pt", "Pt", "Pt", "Pt", "Pt", "Pt", "Ti", "Ti", "Pt", "Pt", "Pt", "Pt", "Ti", "Ti", "Ti", "Pt", "Pt", "Ti", "Pt", "Pt", "Ti", "Ti", "Pt", "Pt", "Pt", "Pt", "Ti", "Ti", "Pt", "Pt", "Pt", "Pt", "Ti", "Ti", "Pt", "Pt", "Ti", "Ti", "Pt", "Pt", "Pt", "Pt", "Ti", "Ti", "Pt", "Pt", "Pt", "Pt", "Ti", "Ti"], "cartesian_positions_angstrom": [[-3.745, 5.723, -15.974], [3.194, 8.019, -15.967], [0.758, 9.172, -16.006], [-6.218, 6.869, -15.972], [-5.743, 4.02, -16.089], [-6.118, 9.465, -15.709], [-3.75, 2.487, -15.61], [-8.311, 4.712, -15.66], [-1.388, 7.106, -15.669], [1.155, 6.327, -16.063], [-3.789, 8.389, -15.708], [-1.445, 1.39, -15.705], [-1.739, 9.972, -15.516], [0.557, 3.018, -15.49], [-4.11, 11.169, -15.326], [-1.786, 4.219, -15.309], [2.822, 6.419, -13.693], [0.487, 7.669, -13.81], [-6.451, 5.362, -13.787], [-4.082, 4.06, -13.639], [0.199, 10.408, -13.528], [-6.805, 8.041, -13.523], [-1.94, 12.002, -13.823], [-4.335, 6.814, -13.566], [2.631, 9.151, -13.542], [-2.067, 8.577, -13.324], [0.273, 1.565, -13.315], [0.29, 4.934, -13.737], [-4.53, 9.379, -13.203], [-2.074, 5.787, -13.101], [-4.353, 12.693, -13.13], [-2.075, 2.491, -12.915], [-6.5, 9.682, -11.243], [-2.836, 10.649, -11.556], [-0.665, 7.393, -11.375], [-4.804, 2.752, -11.19], [-7.511, 5.043, -11.249], [2.299, 9.713, -10.962], [-4.657, 6.916, -10.926], [-2.334, 4.314, -10.797], [0.429, 3.317, -11.129], [4.466, 9.228, -9.03], [0.209, 9.046, -8.898], [-4.774, 2.406, -8.268], [-4.606, 6.551, -8.208], [-4.68, 11.274, -8.26], [0.054, 2.563, -8.199], [0.086, 6.496, -8.004], [2.421, 6.949, -6.498], [-2.35, 2.377, -6.601], [-2.314, 6.977, -6.6], [-2.471, 11.607, -6.547], [-6.864, 6.986, -6.601], [2.32, 9.278, -4.92], [-2.32, 4.639, -4.92], [-2.32, 9.278, -4.92], [-6.959, 4.639, -4.92], [-6.959, 9.278, -4.92], [-4.639, 9.278, -3.28], [0.0, 0.0, -3.28], [0.0, 4.639, -3.28], [0.0, 9.278, -3.28], [-4.639, 4.639, -3.28], [-4.639, 11.598, -1.64], [0.0, 2.32, -1.64], [0.0, 6.959, -1.64], [0.0, 11.598, -1.64], [-4.639, 6.959, -1.64], [-2.32, 6.959, 0.0], [-2.32, 11.598, 0.0], [-6.959, 6.959, 0.0], [2.32, 6.959, 0.0], [-2.32, 2.32, 0.0], [-2.32, 9.278, 1.64], [-6.959, 4.639, 1.64], [-6.959, 9.278, 1.64], [2.32, 9.278, 1.64], [-2.32, 4.639, 1.64], [0.0, 4.639, 3.28], [0.0, 9.278, 3.28], [-4.639, 4.639, 3.28], [-4.639, 9.278, 3.28], [0.0, 0.0, 3.28], [0.0, 6.959, 4.92], [0.0, 11.598, 4.92], [-4.639, 6.959, 4.92], [-4.639, 11.598, 4.92], [0.0, 2.32, 4.92], [-6.991, 6.927, 6.546], [2.336, 7.068, 6.584], [-2.291, 2.288, 6.611], [-2.304, 7.01, 6.551], [-2.308, 11.517, 6.51], [-2.118, 9.287, 8.188], [1.993, 9.327, 8.22], [2.044, 4.649, 8.115], [-2.057, 4.682, 8.227], [-7.042, 4.528, 8.217], [-4.657, 9.345, 9.096], [-4.526, 4.793, 9.425], [0.035, 5.035, 10.266], [-0.04, 11.37, 10.736], [-2.919, 12.845, 10.876], [2.628, 9.672, 10.931], [-5.462, 11.442, 10.903], [-0.917, 7.766, 11.098], [0.562, 1.965, 11.088], [-4.782, 7.13, 11.106], [0.576, 4.092, 12.756], [-1.723, 11.09, 12.838], [0.233, 9.474, 13.024], [-6.731, 7.137, 13.055], [2.549, 5.734, 13.071], [-4.34, 3.458, 13.112], [0.244, 6.799, 13.299], [-6.75, 4.563, 13.284], [2.554, 8.428, 13.453], [-4.336, 6.014, 13.486], [-2.3, 7.604, 13.522], [0.014, 0.674, 13.537], [-4.292, 11.765, 13.441], [-1.947, 4.682, 13.548], [-2.402, 1.821, 13.678], [-4.745, 8.77, 13.688], [-2.618, 9.772, 15.073], [-0.296, 2.792, 15.167], [-7.082, 8.684, 15.199], [-0.109, 11.016, 15.203], [-2.429, 12.352, 15.342], [-0.122, 5.351, 15.394], [1.934, 6.89, 15.6], [-0.57, 8.147, 15.619], [-4.998, 4.617, 15.695], [-7.503, 5.825, 15.652], [-5.044, 10.378, 15.637], [-2.724, 3.424, 15.67], [1.942, 9.527, 15.829], [-4.927, 13.017, 15.839], [-2.607, 6.085, 15.874], [-5.025, 7.238, 15.874], [-0.825, 1.332, 17.464], [-3.133, 8.345, 17.433], [1.153, 3.058, 17.54], [-1.151, 10.03, 17.514], [-1.271, 4.169, 17.655], [-3.576, 11.14, 17.597], [-5.709, 9.001, 17.877], [-3.384, 2.034, 17.89], [-1.178, 6.775, 17.914], [-8.118, 4.452, 17.893], [1.16, 5.666, 17.924], [-5.786, 3.343, 17.944], [-6.112, 6.127, 18.134], [0.844, 8.441, 18.105], [3.22, 7.273, 18.131], [-3.738, 4.953, 18.183], [2.93, 9.335, 19.763], [-4.032, 7.068, 19.76], [-1.524, 2.66, 19.854], [-3.855, 9.65, 19.823], [-1.508, 8.381, 19.873], [-8.456, 6.046, 19.878], [-1.937, 5.426, 20.217], [-4.226, 12.375, 20.166], [0.508, 9.992, 20.166], [-6.464, 7.689, 20.183], [0.536, 4.248, 20.161], [-1.765, 11.208, 20.16], [-6.332, 10.328, 20.345], [-3.983, 3.353, 20.379], [0.548, 6.848, 20.46], [-6.374, 4.527, 20.445]]}, "structure_relaxed_in_r2scan": {"lattice_angstrom": [[4.639, 9.278, 0.0], [-9.278, 4.639, 0.0], [1.076, 1.8, 38.056]], "species": ["Ti", "Ti", "Pt", "Pt", "Pt", "Ti", "Ti", "Pt", "Pt", "Pt", "Pt", "Pt", "Ti", "Ti", "Pt", "Pt", "Pt", "Ti", "Ti", "Pt", "Pt", "Pt", "Pt", "Pt", "Pt", "Pt", "Pt", "Pt", "Ti", "Ti", "Ti", "Ti", "Te", "Te", "Te", "Cd", "Te", "Te", "Cd", "Te", "Cd", "Cd", "Cd", "Te", "Te", "Te", "Te", "Te", "Cd", "Cd", "Cd", "Cd", "Cd", "Te", "Te", "Te", "Te", "Te", "Cd", "Cd", "Cd", "Cd", "Cd", "Te", "Te", "Te", "Te", "Te", "Cd", "Cd", "Cd", "Cd", "Cd", "Te", "Te", "Te", "Te", "Te", "Cd", "Cd", "Cd", "Cd", "Cd", "Te", "Te", "Te", "Te", "Te", "Cd", "Cd", "Cd", "Cd", "Cd", "Te", "Te", "Te", "Te", "Te", "Cd", "Cd", "Cd", "Te", "Cd", "Cd", "Te", "Te", "Te", "Te", "Pt", "Pt", "Ti", "Ti", "Ti", "Ti", "Pt", "Pt", "Pt", "Pt", "Ti", "Ti", "Pt", "Pt", "Pt", "Pt", "Pt", "Pt", "Pt", "Pt", "Ti", "Ti", "Pt", "Pt", "Pt", "Pt", "Ti", "Ti", "Ti", "Pt", "Pt", "Ti", "Pt", "Pt", "Ti", "Ti", "Pt", "Pt", "Pt", "Pt", "Ti", "Ti", "Pt", "Pt", "Pt", "Pt", "Ti", "Ti", "Pt", "Pt", "Ti", "Ti", "Pt", "Pt", "Pt", "Pt", "Ti", "Ti", "Pt", "Pt", "Pt", "Pt", "Ti", "Ti"], "cartesian_positions_angstrom": [[-3.486, 5.29, -15.998], [3.452, 7.636, -16.024], [1.069, 8.833, -16.073], [-5.892, 6.486, -15.951], [-5.655, 3.295, -15.746], [-5.709, 9.139, -15.753], [-3.419, 2.161, -15.681], [-8.033, 4.504, -15.72], [-1.081, 6.808, -15.751], [1.276, 5.518, -15.738], [-3.483, 8.001, -15.89], [-1.156, 1.07, -15.84], [-1.373, 9.639, -15.488], [0.942, 2.74, -15.53], [-3.701, 10.877, -15.461], [-1.43, 3.909, -15.444], [3.32, 6.13, -13.748], [0.894, 7.304, -13.888], [-6.147, 5.002, -13.721], [-3.788, 3.762, -13.667], [0.549, 10.053, -13.596], [-6.383, 7.773, -13.548], [-1.837, 11.264, -13.434], [-4.011, 6.539, -13.679], [2.985, 8.872, -13.65], [-1.559, 8.089, -13.261], [0.669, 1.324, -13.316], [0.42, 4.194, -13.448], [-3.938, 9.176, -13.278], [-1.795, 5.456, -13.266], [-4.038, 12.509, -13.36], [-1.701, 2.225, -13.123], [-5.989, 9.368, -11.417], [-2.255, 9.643, -11.206], [0.134, 6.374, -11.555], [-4.889, 2.609, -11.241], [-7.346, 4.526, -11.217], [2.34, 9.579, -11.14], [-4.482, 6.653, -11.014], [-2.517, 4.113, -11.028], [0.559, 2.971, -10.992], [4.454, 9.132, -9.05], [0.122, 9.07, -9.03], [-4.752, 2.407, -8.235], [-4.586, 6.486, -8.248], [-4.691, 11.197, -8.234], [0.073, 2.481, -8.219], [0.015, 6.577, -8.008], [2.372, 6.955, -6.522], [-2.408, 2.363, -6.574], [-2.356, 6.993, -6.587], [-2.463, 11.601, -6.553], [-6.808, 6.989, -6.614], [2.32, 9.278, -4.92], [-2.32, 4.639, -4.92], [-2.32, 9.278, -4.92], [-6.959, 4.639, -4.92], [-6.959, 9.278, -4.92], [-4.639, 9.278, -3.28], [0.0, 0.0, -3.28], [0.0, 4.639, -3.28], [0.0, 9.278, -3.28], [-4.639, 4.639, -3.28], [-4.639, 11.598, -1.64], [0.0, 2.32, -1.64], [0.0, 6.959, -1.64], [0.0, 11.598, -1.64], [-4.639, 6.959, -1.64], [-2.32, 6.959, 0.0], [-2.32, 11.598, 0.0], [-6.959, 6.959, 0.0], [2.32, 6.959, 0.0], [-2.32, 2.32, 0.0], [-2.32, 9.278, 1.64], [-6.959, 4.639, 1.64], [-6.959, 9.278, 1.64], [2.32, 9.278, 1.64], [-2.32, 4.639, 1.64], [0.0, 4.639, 3.28], [0.0, 9.278, 3.28], [-4.639, 4.639, 3.28], [-4.639, 9.278, 3.28], [0.0, 0.0, 3.28], [0.0, 6.959, 4.92], [0.0, 11.598, 4.92], [-4.639, 6.959, 4.92], [-4.639, 11.598, 4.92], [0.0, 2.32, 4.92], [-6.987, 6.981, 6.548], [2.325, 7.004, 6.618], [-2.288, 2.289, 6.612], [-2.294, 6.969, 6.566], [-2.304, 11.572, 6.494], [-2.173, 9.303, 8.13], [1.994, 9.326, 8.2], [1.885, 4.616, 8.188], [-2.035, 4.651, 8.312], [-7.066, 4.542, 8.249], [-4.757, 9.355, 8.863], [-4.551, 4.766, 9.416], [-0.286, 4.811, 10.696], [-0.089, 11.309, 10.738], [-2.884, 12.463, 10.825], [2.819, 9.717, 10.857], [-5.586, 11.397, 10.85], [-0.664, 7.795, 10.911], [0.802, 1.921, 10.984], [-4.441, 7.23, 11.108], [0.599, 3.718, 13.095], [-1.706, 10.804, 13.037], [0.352, 9.31, 12.92], [-6.537, 7.008, 12.933], [2.611, 5.599, 13.069], [-4.28, 3.33, 13.067], [0.321, 6.559, 13.095], [-6.655, 4.385, 13.136], [2.654, 8.353, 13.347], [-4.27, 5.918, 13.438], [-2.157, 7.566, 13.351], [0.177, 0.612, 13.425], [-4.204, 11.75, 13.304], [-1.884, 4.682, 13.334], [-2.273, 1.773, 13.424], [-4.583, 8.728, 13.548], [-2.53, 9.443, 15.294], [-0.325, 2.299, 15.399], [-6.913, 8.563, 15.181], [0.071, 10.908, 15.159], [-2.291, 12.137, 15.252], [0.012, 5.116, 15.274], [2.107, 6.774, 15.486], [-0.296, 8.025, 15.43], [-4.828, 4.512, 15.633], [-7.233, 5.736, 15.548], [-4.886, 10.357, 15.485], [-2.583, 3.4, 15.479], [2.156, 9.512, 15.684], [-4.737, 13.003, 15.716], [-2.413, 6.061, 15.713], [-4.816, 7.188, 15.764], [-0.862, 0.876, 17.745], [-3.111, 8.009, 17.645], [1.254, 2.865, 17.491], [-1.035, 9.836, 17.456], [-1.111, 4.016, 17.546], [-3.402, 10.992, 17.533], [-5.606, 8.989, 17.715], [-3.28, 2.009, 17.744], [-0.958, 6.687, 17.746], [-7.9, 4.372, 17.744], [1.288, 5.579, 17.783], [-5.652, 3.265, 17.826], [-5.889, 6.088, 18.011], [1.066, 8.389, 17.931], [3.43, 7.217, 17.975], [-3.523, 4.882, 18.042], [2.888, 8.76, 20.009], [-3.993, 6.6, 19.991], [-1.367, 2.487, 19.783], [-3.698, 9.455, 19.77], [-1.345, 8.241, 19.808], [-8.273, 5.931, 19.809], [-1.643, 5.323, 20.034], [-3.956, 12.294, 20.032], [0.67, 9.948, 20.005], [-6.268, 7.659, 20.042], [0.756, 4.115, 19.98], [-1.554, 11.083, 19.988], [-6.115, 10.3, 20.204], [-3.788, 3.333, 20.257], [0.772, 6.799, 20.288], [-6.163, 4.488, 20.318]]}}, {"contact_face": "(001)", "contact_strains_percent": [-4.8, -5.6], "area_angstrom2": 107.6, "formula": "Cd35Pt68Te40Ti39", "electron_barrier_eV": 0.66, "hole_barrier_eV": 0.58, "interface_energy_J_per_m2": 0.99, "rough_electron_barriers_at_the_semiconductors_upper_and_lower_faces_from_the_field_in_its_middle_eV": [0.76, 0.57], "k_mesh": [4, 4, 1], "largest_force_eV_per_angstrom": 0.102, "relaxation_settled": true, "thickest_mixed_layer_angstrom": 0.0, "contact_atoms": 107, "contact_atoms_over_3.6_angstrom_from_the_semiconductors": 76, "structure_from_the_learned_potential": {"lattice_angstrom": [[4.639, 9.278, 0.0], [-9.278, 4.639, 0.0], [-1.071, -1.963, 39.713]], "species": ["Ti", "Ti", "Ti", "Ti", "Ti", "Ti", "Ti", "Pt", "Pt", "Ti", "Pt", "Pt", "Pt", "Pt", "Pt", "Pt", "Pt", "Pt", "Pt", "Pt", "Pt", "Pt", "Pt", "Pt", "Pt", "Pt", "Ti", "Ti", "Ti", "Ti", "Pt", "Te", "Te", "Cd", "Te", "Cd", "Te", "Te", "Cd", "Cd", "Cd", "Te", "Te", "Te", "Te", "Te", "Cd", "Cd", "Cd", "Cd", "Cd", "Te", "Te", "Te", "Te", "Te", "Cd", "Cd", "Cd", "Cd", "Cd", "Te", "Te", "Te", "Te", "Te", "Cd", "Cd", "Cd", "Cd", "Cd", "Te", "Te", "Te", "Te", "Te", "Cd", "Cd", "Cd", "Cd", "Cd", "Te", "Te", "Te", "Te", "Te", "Cd", "Cd", "Cd", "Cd", "Cd", "Te", "Te", "Te", "Te", "Te", "Cd", "Cd", "Cd", "Te", "Te", "Te", "Cd", "Te", "Te", "Cd", "Ti", "Ti", "Ti", "Pt", "Pt", "Pt", "Pt", "Pt", "Pt", "Pt", "Pt", "Pt", "Pt", "Pt", "Pt", "Pt", "Pt", "Pt", "Ti", "Pt", "Pt", "Ti", "Ti", "Ti", "Ti", "Ti", "Ti", "Ti", "Pt", "Pt", "Pt", "Pt", "Pt", "Pt", "Ti", "Ti", "Ti", "Ti", "Pt", "Pt", "Pt", "Pt", "Pt", "Pt", "Pt", "Pt", "Pt", "Pt", "Ti", "Ti", "Pt", "Pt", "Ti", "Ti", "Pt", "Pt", "Ti", "Ti", "Ti", "Ti", "Pt", "Pt", "Pt", "Pt", "Pt", "Pt", "Ti", "Ti", "Ti", "Ti", "Pt", "Pt", "Pt", "Pt", "Pt", "Pt"], "cartesian_positions_angstrom": [[-0.37, 8.205, -15.826], [2.781, 9.584, -15.801], [-3.843, 7.873, -15.73], [-2.543, 3.484, -15.567], [-4.656, 11.369, -15.833], [-6.789, 6.532, -15.407], [0.436, 4.849, -15.377], [0.378, 10.679, -15.61], [1.991, 7.059, -15.643], [-6.243, 3.087, -14.93], [-4.473, 5.289, -15.42], [-6.176, 9.174, -15.468], [-0.179, 2.304, -15.208], [-2.356, 10.046, -15.821], [-8.363, 4.442, -15.189], [-1.882, 6.069, -15.342], [0.074, 6.886, -13.612], [3.635, 8.183, -13.581], [-4.107, 3.321, -13.463], [1.532, 3.332, -13.377], [-5.045, 7.697, -13.439], [-1.207, 4.007, -13.356], [-2.263, 1.346, -13.489], [-2.338, 8.258, -13.606], [-6.222, 5.152, -13.174], [-4.138, 10.399, -13.574], [-0.332, 9.938, -13.201], [2.56, 5.857, -13.251], [-3.21, 5.854, -13.124], [0.316, 1.056, -12.905], [-1.921, 11.817, -12.305], [1.541, 8.386, -11.868], [-2.21, 9.404, -11.176], [-4.579, 11.792, -11.174], [-2.101, 4.773, -10.93], [-5.074, 6.631, -10.893], [-7.004, 9.063, -10.946], [-7.487, 4.882, -10.736], [-4.339, 2.98, -10.688], [-4.543, 9.176, -8.961], [0.109, 4.59, -8.94], [-4.703, 11.783, -8.249], [0.032, 7.237, -8.314], [0.018, 11.132, -8.206], [-4.588, 6.605, -8.069], [-0.057, 1.997, -8.142], [2.186, 6.977, -6.544], [-2.378, 2.337, -6.579], [-2.088, 6.952, -6.523], [-2.233, 11.647, -6.633], [-7.066, 6.951, -6.544], [2.32, 9.278, -4.92], [-2.32, 4.639, -4.92], [-2.32, 9.278, -4.92], [-6.959, 4.639, -4.92], [-6.959, 9.278, -4.92], [-4.639, 9.278, -3.28], [0.0, 0.0, -3.28], [0.0, 4.639, -3.28], [0.0, 9.278, -3.28], [-4.639, 4.639, -3.28], [-4.639, 11.598, -1.64], [0.0, 2.32, -1.64], [0.0, 6.959, -1.64], [0.0, 11.598, -1.64], [-4.639, 6.959, -1.64], [-2.32, 6.959, 0.0], [-2.32, 11.598, 0.0], [-6.959, 6.959, 0.0], [2.32, 6.959, 0.0], [-2.32, 2.32, 0.0], [-2.32, 9.278, 1.64], [-6.959, 4.639, 1.64], [-6.959, 9.278, 1.64], [2.32, 9.278, 1.64], [-2.32, 4.639, 1.64], [0.0, 4.639, 3.28], [0.0, 9.278, 3.28], [-4.639, 4.639, 3.28], [-4.639, 9.278, 3.28], [0.0, 0.0, 3.28], [0.0, 6.959, 4.92], [0.0, 11.598, 4.92], [-4.639, 6.959, 4.92], [-4.639, 11.598, 4.92], [0.0, 2.32, 4.92], [-6.98, 7.079, 6.529], [2.32, 7.009, 6.623], [-2.315, 2.125, 6.597], [-2.28, 7.057, 6.532], [-2.322, 11.679, 6.547], [2.484, 9.229, 8.376], [-7.388, 4.731, 8.105], [-2.129, 9.323, 8.23], [2.098, 4.668, 8.214], [-2.062, 4.625, 8.174], [-4.747, 4.866, 8.372], [-4.691, 9.206, 9.334], [0.202, 9.236, 9.993], [-4.944, 2.803, 10.711], [0.202, 2.004, 10.889], [-4.203, 6.833, 11.028], [-2.447, 4.24, 11.072], [-4.671, 11.638, 11.156], [0.684, 6.298, 11.26], [-1.899, 7.993, 12.587], [-5.471, 4.642, 12.664], [3.773, 9.19, 12.773], [1.359, 3.942, 12.844], [-7.641, 5.876, 12.974], [-1.307, 2.6, 12.997], [2.666, 6.434, 13.039], [-0.949, 5.347, 13.081], [-3.001, 12.463, 13.127], [-0.95, 10.671, 12.862], [1.105, 8.825, 12.733], [-4.012, 9.894, 13.113], [-5.456, 7.524, 13.249], [-3.081, 4.411, 14.396], [1.048, 5.455, 15.092], [-3.372, 8.177, 15.118], [-5.032, 12.144, 15.026], [-5.51, 3.442, 14.998], [-7.33, 7.437, 15.21], [-3.451, 1.742, 14.158], [3.587, 10.208, 15.148], [-0.695, 9.049, 15.038], [-5.662, 9.52, 15.121], [-2.674, 10.793, 15.156], [-7.839, 4.712, 15.319], [1.762, 8.001, 15.056], [-0.733, 3.49, 15.368], [-1.433, 6.523, 15.289], [-4.967, 6.064, 15.398], [2.834, 6.488, 17.271], [0.804, 1.596, 17.453], [-3.232, 6.385, 17.391], [-1.001, 11.155, 17.535], [-0.761, 5.2, 17.387], [1.3, 10.134, 16.624], [-1.951, 8.744, 17.317], [-3.801, 3.802, 17.018], [1.622, 4.164, 17.379], [3.598, 9.02, 17.471], [-4.437, 9.316, 17.535], [-6.362, 4.487, 17.508], [-5.805, 7.055, 17.68], [-3.631, 11.911, 17.377], [0.356, 7.629, 17.236], [-1.676, 2.63, 17.702], [-4.72, 5.182, 19.638], [-2.469, 9.926, 19.58], [0.233, 3.618, 19.506], [2.59, 8.259, 19.777], [-2.146, 4.762, 19.564], [0.297, 9.456, 19.277], [-6.427, 8.936, 19.728], [-8.662, 4.275, 19.708], [0.979, 6.244, 19.448], [-1.209, 1.512, 19.988], [-1.441, 7.334, 19.522], [-3.675, 2.618, 19.588], [-7.116, 6.319, 19.782], [-4.889, 11.041, 19.473], [-4.068, 7.73, 19.696], [-6.37, 3.078, 19.835], [-3.054, 6.121, 21.757], [-0.446, 10.642, 21.623], [0.236, 1.354, 22.3], [2.356, 6.175, 21.796], [-6.55, 4.853, 21.926], [-4.401, 9.725, 21.618], [1.323, 3.674, 21.885], [4.15, 8.072, 22.033], [-4.232, 3.751, 21.94], [-2.055, 8.638, 21.824], [-0.426, 5.537, 21.557], [2.188, 9.905, 22.039], [-1.716, 3.253, 21.864], [0.418, 8.035, 21.534], [-5.545, 7.33, 21.903], [-2.837, 11.669, 22.527]]}, "structure_relaxed_in_r2scan": {"lattice_angstrom": [[4.639, 9.278, 0.0], [-9.278, 4.639, 0.0], [-0.972, -1.805, 39.693]], "species": ["Ti", "Ti", "Ti", "Ti", "Ti", "Ti", "Ti", "Pt", "Pt", "Ti", "Pt", "Pt", "Pt", "Pt", "Pt", "Pt", "Pt", "Pt", "Pt", "Pt", "Pt", "Pt", "Pt", "Pt", "Pt", "Pt", "Ti", "Ti", "Ti", "Ti", "Pt", "Te", "Te", "Cd", "Te", "Cd", "Te", "Te", "Cd", "Cd", "Cd", "Te", "Te", "Te", "Te", "Te", "Cd", "Cd", "Cd", "Cd", "Cd", "Te", "Te", "Te", "Te", "Te", "Cd", "Cd", "Cd", "Cd", "Cd", "Te", "Te", "Te", "Te", "Te", "Cd", "Cd", "Cd", "Cd", "Cd", "Te", "Te", "Te", "Te", "Te", "Cd", "Cd", "Cd", "Cd", "Cd", "Te", "Te", "Te", "Te", "Te", "Cd", "Cd", "Cd", "Cd", "Cd", "Te", "Te", "Te", "Te", "Te", "Cd", "Cd", "Cd", "Te", "Te", "Te", "Cd", "Te", "Te", "Cd", "Ti", "Ti", "Ti", "Pt", "Pt", "Pt", "Pt", "Pt", "Pt", "Pt", "Pt", "Pt", "Pt", "Pt", "Pt", "Pt", "Pt", "Pt", "Ti", "Pt", "Pt", "Ti", "Ti", "Ti", "Ti", "Ti", "Ti", "Ti", "Pt", "Pt", "Pt", "Pt", "Pt", "Pt", "Ti", "Ti", "Ti", "Ti", "Pt", "Pt", "Pt", "Pt", "Pt", "Pt", "Pt", "Pt", "Pt", "Pt", "Ti", "Ti", "Pt", "Pt", "Ti", "Ti", "Pt", "Pt", "Ti", "Ti", "Ti", "Ti", "Pt", "Pt", "Pt", "Pt", "Pt", "Pt", "Ti", "Ti", "Ti", "Ti", "Pt", "Pt", "Pt", "Pt", "Pt", "Pt"], "cartesian_positions_angstrom": [[-0.348, 8.268, -15.81], [2.819, 9.538, -15.754], [-3.905, 7.87, -15.703], [-2.447, 3.475, -15.62], [-4.651, 11.378, -15.788], [-6.761, 6.506, -15.428], [0.439, 4.861, -15.442], [0.372, 10.735, -15.604], [2.019, 7.063, -15.637], [-6.315, 3.014, -14.761], [-4.471, 5.203, -15.511], [-6.21, 9.139, -15.523], [-0.125, 2.317, -15.324], [-2.382, 10.024, -15.772], [-8.356, 4.438, -15.147], [-1.906, 6.103, -15.407], [0.054, 6.857, -13.688], [3.63, 8.182, -13.532], [-4.064, 3.316, -13.487], [1.536, 3.339, -13.446], [-5.062, 7.788, -13.392], [-1.133, 3.942, -13.376], [-2.278, 1.358, -13.534], [-2.342, 8.246, -13.606], [-6.143, 5.202, -13.218], [-4.071, 10.438, -13.526], [-0.344, 9.942, -13.223], [2.584, 5.811, -13.283], [-3.29, 5.856, -13.239], [0.277, 1.115, -12.936], [-1.914, 11.877, -12.2], [1.482, 8.302, -11.902], [-2.227, 9.431, -11.183], [-4.602, 11.819, -11.144], [-2.097, 4.804, -11.045], [-4.987, 6.611, -10.87], [-6.948, 9.028, -10.967], [-7.408, 4.9, -10.815], [-4.278, 2.955, -10.692], [-4.523, 9.203, -8.918], [0.121, 4.559, -8.983], [-4.71, 11.818, -8.234], [0.021, 7.198, -8.335], [0.035, 11.127, -8.201], [-4.591, 6.626, -8.041], [-0.086, 1.979, -8.181], [2.164, 6.975, -6.543], [-2.368, 2.345, -6.572], [-2.081, 6.952, -6.517], [-2.232, 11.646, -6.633], [-7.11, 6.952, -6.55], [2.32, 9.278, -4.92], [-2.32, 4.639, -4.92], [-2.32, 9.278, -4.92], [-6.959, 4.639, -4.92], [-6.959, 9.278, -4.92], [-4.639, 9.278, -3.28], [0.0, 0.0, -3.28], [0.0, 4.639, -3.28], [0.0, 9.278, -3.28], [-4.639, 4.639, -3.28], [-4.639, 11.598, -1.64], [0.0, 2.32, -1.64], [0.0, 6.959, -1.64], [0.0, 11.598, -1.64], [-4.639, 6.959, -1.64], [-2.32, 6.959, 0.0], [-2.32, 11.598, 0.0], [-6.959, 6.959, 0.0], [2.32, 6.959, 0.0], [-2.32, 2.32, 0.0], [-2.32, 9.278, 1.64], [-6.959, 4.639, 1.64], [-6.959, 9.278, 1.64], [2.32, 9.278, 1.64], [-2.32, 4.639, 1.64], [0.0, 4.639, 3.28], [0.0, 9.278, 3.28], [-4.639, 4.639, 3.28], [-4.639, 9.278, 3.28], [0.0, 0.0, 3.28], [0.0, 6.959, 4.92], [0.0, 11.598, 4.92], [-4.639, 6.959, 4.92], [-4.639, 11.598, 4.92], [0.0, 2.32, 4.92], [-6.983, 7.028, 6.537], [2.317, 6.969, 6.636], [-2.324, 2.116, 6.602], [-2.288, 7.056, 6.528], [-2.318, 11.682, 6.548], [2.485, 9.212, 8.366], [-7.413, 4.699, 8.116], [-2.113, 9.308, 8.237], [2.109, 4.623, 8.229], [-2.086, 4.618, 8.132], [-4.778, 4.977, 8.493], [-4.67, 9.184, 9.309], [0.226, 9.255, 10.027], [-4.917, 2.789, 10.735], [0.189, 1.938, 10.974], [-4.259, 6.763, 11.022], [-2.352, 4.28, 11.003], [-4.671, 11.62, 11.218], [0.721, 6.344, 11.309], [-1.941, 8.04, 12.598], [-5.388, 4.547, 12.743], [3.809, 9.233, 12.816], [1.348, 3.893, 12.919], [-7.524, 5.807, 13.031], [-1.393, 2.65, 12.996], [2.673, 6.411, 13.123], [-0.929, 5.385, 13.122], [-2.989, 12.407, 13.175], [-0.899, 10.686, 12.948], [1.102, 8.79, 12.792], [-4.056, 9.872, 13.158], [-5.47, 7.541, 13.283], [-3.144, 4.531, 14.419], [1.043, 5.498, 15.15], [-3.358, 8.096, 15.082], [-5.058, 12.115, 15.123], [-5.507, 3.356, 15.084], [-7.538, 7.392, 15.244], [-3.399, 1.743, 14.217], [3.723, 10.29, 15.173], [-0.654, 9.05, 15.105], [-5.693, 9.413, 15.176], [-2.709, 10.727, 15.172], [-7.815, 4.671, 15.332], [1.766, 8.02, 15.083], [-0.817, 3.58, 15.318], [-1.364, 6.584, 15.298], [-5.021, 6.089, 15.364], [2.826, 6.307, 17.378], [0.747, 1.533, 17.606], [-3.241, 6.444, 17.404], [-0.941, 11.175, 17.576], [-0.768, 5.325, 17.444], [1.352, 10.234, 16.62], [-1.817, 8.762, 17.363], [-3.791, 3.897, 17.037], [1.452, 4.121, 17.386], [3.629, 8.948, 17.401], [-4.255, 9.39, 17.452], [-6.302, 4.611, 17.484], [-5.808, 7.212, 17.602], [-3.524, 11.987, 17.395], [0.525, 7.754, 17.44], [-1.667, 2.766, 17.686], [-4.681, 5.248, 19.616], [-2.428, 9.989, 19.606], [0.206, 3.576, 19.608], [2.544, 8.226, 19.629], [-2.146, 4.78, 19.63], [0.307, 9.465, 19.452], [-6.427, 8.995, 19.66], [-8.654, 4.267, 19.746], [0.917, 6.175, 19.559], [-1.279, 1.435, 19.874], [-1.437, 7.359, 19.565], [-3.676, 2.641, 19.581], [-7.075, 6.36, 19.762], [-4.828, 11.085, 19.46], [-4.041, 7.801, 19.628], [-6.362, 3.142, 19.797], [-3.065, 6.29, 21.773], [-0.323, 10.722, 21.745], [0.337, 1.426, 22.053], [2.47, 6.256, 21.717], [-6.552, 4.811, 21.896], [-4.385, 9.686, 21.553], [1.433, 3.794, 21.897], [4.269, 8.077, 22.03], [-4.188, 3.886, 21.896], [-2.017, 8.772, 21.847], [-0.504, 5.421, 21.638], [2.229, 9.765, 21.969], [-1.79, 3.108, 21.846], [0.378, 7.921, 21.652], [-5.587, 7.311, 21.806], [-2.754, 11.554, 22.567]]}}], "notes_on_the_results": {"notes": ["in cells 1 and 2 the two interfaces together are rich in the semiconductor's anions, as the search could choose among a face's endings and add atoms; a real contact with fewer to draw on could have another barrier", "the chemical potentials given are in the middle of the range that the two crystals allow; the search could add or remove atoms at those, as if from a reservoir, and the interface energy includes what that gained; had the two crystals been their only source, with pure elements left over, the same cells would give about 1.3 J/m², or less if those elements reacted in turn", "the calculated gap is 0.2 to 0.4 eV narrower than the measured one"]}, "run_times": ["structure search with the learned potential PET-MAD, 2 runs (172 to 182 atoms): 1,072 to 1,124 s each on 16 vCPUs (AMD EPYC).", "r²SCAN relaxation in our DFT code, 2 runs (172 to 182 atoms): 436 to 575 s each on 60 vCPUs (AMD EPYC).", "r²SCAN single point in our DFT code (172 atoms): 855 s on 60 vCPUs (AMD EPYC).", "r²SCAN single point in our DFT code (182 atoms): 305 s on 60 vCPUs (AMD EPYC)."]}